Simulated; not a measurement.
{"material": "amorphous Si₉₄Ca₆ oxynitride with 80% N", "nominal_atomic_percent": {"Ca": 2.51, "N": 46.47, "O": 11.62, "Si": 39.4}, "how_its_cells_were_made": "The learned potential PET-MAD-S 1.6 cooled 6 melts of about 100 atoms (starting temperature 3800 to 4200 K) at 84 to 93 K/ps, with its pressure corrected to DFT's, to 45% of their starting temperature, and then to 300 K in a few ps. VASP, in r²SCAN+rVV10 without spin, then relaxed each glass's atoms and volume at 0 K. Springs kept the hot anions from pairing. So fast a quench leaves more disorder than a real glass has, and the composition may really crystallise or unmix.", "cell": "Number 2 of 6. One cell's values scatter about the glass's.", "atoms_in_the_cell": {"Ca": 2, "N": 46, "O": 11, "Si": 39}, "structure": {"method": "A learned potential's quench, last relaxed in r²SCAN+rVV10 by our DFT code.", "cubic_cell_side_angstrom": 10.448, "positions_angstrom": {"Ca": [[3.87, 6.32, 0.85], [9.24, 0.92, 6.65]], "N": [[3.86, 4.22, 8.05], [5.79, 7.69, 1.01], [7.04, 2.43, 0.59], [3.32, 10.2, 9.23], [10.22, 5.11, 4.75], [9.19, 3.73, 7.12], [0.41, 4.2, 2.15], [7.03, 8.76, 6.28], [2.28, 3.75, 5.69], [4.36, 8.29, 7.51], [5.12, 4.38, 1.0], [2.82, 7.21, 9.54], [5.71, 0.29, 7.92], [2.2, 4.47, 10.27], [6.13, 5.84, 3.31], [9.55, 9.08, 7.47], [5.65, 2.7, 6.2], [2.54, 1.03, 4.27], [4.52, 2.21, 9.85], [10.0, 6.97, 2.4], [8.79, 1.98, 2.64], [7.95, 3.79, 4.74], [1.95, 6.22, 3.55], [7.16, 0.9, 5.25], [2.52, 0.93, 6.7], [0.36, 6.07, 0.07], [3.09, 6.05, 6.06], [7.0, 8.2, 8.7], [8.98, 0.28, 0.52], [6.27, 10.25, 10.39], [9.35, 4.42, 9.48], [6.54, 3.8, 8.71], [4.16, 4.68, 3.96], [8.48, 1.66, 8.93], [1.53, 8.72, 7.67], [1.34, 8.96, 3.04], [0.51, 0.94, 2.46], [2.79, 8.67, 5.18], [10.28, 7.82, 5.07], [0.55, 0.42, 8.89], [0.11, 2.55, 0.4], [6.12, 2.9, 3.18], [1.13, 5.37, 7.91], [0.1, 2.3, 5.24], [4.93, 10.34, 5.39], [8.98, 6.46, 7.14]], "O": [[6.42, 8.89, 3.49], [3.98, 7.76, 2.81], [0.17, 8.56, 10.23], [8.06, 4.52, 2.18], [8.35, 7.84, 0.46], [9.11, 9.5, 3.06], [5.82, 5.22, 6.3], [5.04, 7.31, 5.1], [2.08, 2.35, 8.79], [8.11, 6.52, 4.49], [0.44, 10.19, 5.26]], "Si": [[9.85, 5.11, 7.98], [2.52, 4.78, 7.07], [2.16, 0.79, 8.38], [7.71, 5.17, 3.65], [10.41, 2.55, 2.12], [5.25, 5.72, 4.87], [6.88, 8.44, 10.43], [9.95, 1.31, 9.9], [7.52, 2.93, 2.12], [0.33, 4.29, 0.27], [1.71, 5.98, 9.48], [8.27, 3.37, 8.61], [0.39, 5.59, 3.13], [6.73, 2.59, 4.78], [5.67, 7.7, 2.65], [5.92, 9.0, 7.61], [9.56, 3.63, 5.42], [9.41, 6.44, 5.47], [3.25, 10.4, 5.42], [5.79, 3.33, 10.3], [3.78, 7.59, 6.1], [3.19, 3.32, 9.41], [1.24, 0.13, 3.71], [8.18, 8.02, 7.43], [9.88, 7.33, 0.66], [6.48, 9.69, 4.91], [2.53, 7.89, 3.61], [4.88, 0.53, 9.46], [1.76, 2.11, 5.51], [9.33, 0.41, 2.18], [7.54, 0.95, 10.31], [3.04, 8.56, 8.6], [5.46, 3.99, 7.36], [10.21, 8.32, 3.4], [2.69, 5.08, 4.66], [5.22, 4.29, 2.66], [0.49, 8.86, 6.26], [0.24, 9.19, 8.76], [5.73, 1.04, 6.41]]}}, "density": {"method": "The volume that VASP's r²SCAN+rVV10 gave after the learned potential's quench.", "known_error": "It was 4% from the measured density (root mean square) in 45 oxide glasses and dense films.", "g_per_cm3": 2.91}, "thermal_conductivity": {"method": "Calculated by the harmonic theory of Allen and Feldman, in r²SCAN+rVV10 without spin, by our plane-wave PAW DFT code. That relaxed the cell's atoms again at its volume, to 0.003 eV/Å, and found its force constants by perturbation theory, at 500 eV and Γ. They were interpolated to 4×4×4 wavevectors, with the long-ranged forces of the Born charges. A mode's diffusivity sums its couplings to the others by the heat flux, and we gave that sum's delta function a Gaussian's standard deviation of 1.8 meV, which is four spacings of the lower half of the modes. The modes have Bose–Einstein statistics, and the structure is frozen at every temperature. Anharmonicity, the long free paths of sound waves, any electrons' heat and a film's interfaces are left out.", "known_error": "It usually reads low, and it failed its check on films. For about 55 bulk oxide glasses at room temperature, it gave a median 0.8 of the measured value, and 0.65 to 1.1 for eight in ten. About a quarter of those were measured as diffusivities, which we multiplied by our own heat capacities. For 19 oxide and nitride films the median was 0.8 too, but that range was 0.5 to 1.6, and it predicted the changes between one laboratory's films no better than assuming none. In–Zn and In–Ga–Zn oxides read 0.45 to 0.75, and no oxide of Hf or Zr could be checked. Other temperatures are nearly unchecked, and the cold values can be much lower still, as Si₃N₄'s was at 100 K.", "cautions": ["Some of these results are doubtful; see the notes after them."], "at_300_k_w_per_m_k": 1.27, "along_x_y_and_z_at_300_k_w_per_m_k": [1.22, 1.41, 1.19], "by_temperature_w_per_m_k": {"100 K": 0.467, "150 K": 0.752, "200 K": 0.975, "250 K": 1.14, "300 K": 1.27, "400 K": 1.45, "500 K": 1.56, "600 K": 1.63}, "notes_on_the_results": {"cautions": ["In this cell, halving or doubling the Gaussian changes the value at 100 K by 16%."]}}, "dielectric_response": {"method": "Perturbation theory in r²SCAN+rVV10 by our DFT code, on a shifted 2×2×2 mesh, with the ions' part from the harmonic modes at Γ. One soft mode can dominate that part in a cell.", "known_error": "These weren't themselves checked against measurements. In 356 oxide cells both constants were a median 2% above those of a method in VASP, whose static constant erred by about 25% against measured oxides. That one was 1.6 to 1.8 times too high for five of nine films with much La or Zr, and only 0.4 to 0.6 of the four highest measured constants, those of Nb₂O₅, SrTa₂O₆, LaLuO₃ and a bismuth borate.", "electronic_dielectric_constant": 3.71, "static_dielectric_constant": 7.81, "mean_born_charges_e": {"Ca": 2.37, "N": -2.37, "O": -2.0, "Si": 3.23}}, "run_times": ["r²SCAN+rVV10 relaxation, perturbation theory with a field and Allen–Feldman sums in our DFT code (98 atoms): 302 s on 16 vCPUs (AMD EPYC)."]}